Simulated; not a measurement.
{"material": "amorphous SiO₂/largely crystalline HfO₂ with an oxide layer of 50% Tm and 50% Y", "family": "dipole layers between amorphous silica and largely crystalline hafnia", "design": {"dopant": "Y", "codopant": "Tm", "share": 50}, "added_cations_1e14_per_cm2": {"Tm": 3.63, "Y": 3.63}, "method": "Learned potentials made this structure. NEP89 quenched the two films, and PET-MAD relaxed them, and then, with every mass set to 25 u, melted the middle of the stack at 5000 K, held it at 3200 K for 4.5 ps, cooled it to 1400 K in 9 ps and then to 100 K, and relaxed it. r²SCAN in our DFT code at 500 eV (PAW, Γ point, dipole correction) then relaxed it for up to 12 steps, towards 0.12 eV/Å. Atoms tagged 0 stayed where the potentials put them, and those tagged 2 moved as one body. The undoped stacks' and crystalline oxides' values were calculated beforehand in our DFT code, with the same PAW files. A threshold shift is the vacuum step of a blank, which is the same stack with a layer of HfO₂, less this stack's. The learned potential is poor for open 4f shells, so it melted Lu in place of Tm, and only the DFT relaxation tells the two apart. There Tm is trivalent, with its 4f electrons held in the core, so their levels are left out of the gap.", "check_against_measurements": "This method missed its check: for six elements, differences between mean shifts were 0.32 V off, where 0.25 was allowed and predicting no change gives 0.44. That supports a large change's direction, and not its size. The other quantities are unchecked. No measured shift was compared for Tm. Measured with Y alone, in other stacks: −0.14 V for 0.1 nm of its oxide, and −0.22 V for 0.7 nm (Zheng et al., IEEE Transactions on Electron Devices, 2022).", "limits": "There is no silicon channel, gate metal or fixed charge, and the layer was put at the interface by hand. The potentials have no explicit long-range electrostatics. PET-MAD's energies favour large dipoles more than r²SCAN's do, so it probably exaggerates differences between layers. The slab's free faces can set its gap. The melt's height is fixed by an assumed volume for each oxide, which the added thickness mostly repeats.", "note": "This is one small glass. Its step scatters from glass to glass by 0.6 to 1.2 V, depending on the layer, so only the mean of many is a prediction. A state's shares are as our DFT code divides it among the atoms, and another division would give other shares.", "caution": "Some of these results are doubtful; see the notes after them.", "zero_of_the_shifts": "The blank only adds HfO₂ to HfO₂, which should shift nothing, yet its vacuum step lies 0.26 ± 0.05 V from that of the stack with no layer, for an unknown cause. So the zero of these shifts is unsure by about that much, and those from the blank were mostly more negative than the measured ones.", "threshold_shift_of_all_cells_V": {"mean": -0.305, "standard_error": 0.077, "cells": 127, "mean_from_the_stack_with_no_layer": -0.043}, "r2SCAN": {"vacuum_step_hafnia_less_silica_eV": -1.283, "slab_gap_eV": 3.421, "highest_filled_state_shares": {"O": 0.95, "Si": 0.01, "Hf": 0.01, "Y": 0.01, "Tm": 0.01}, "lowest_empty_state_shares": {"O": 0.4, "Si": 0.0, "Hf": 0.59, "Y": 0.0, "Tm": 0.0}, "threshold_shift_V": 0.016, "largest_force_left_eV_per_angstrom": 0.102, "dopants": {"Tm": {"effective_coordination_number": 5.37, "oxygen_bond_angstrom": 2.209, "share_of_its_oxygens_on_Si": 0.56, "share_of_its_oxygens_on_Hf": 0.44}, "Y": {"effective_coordination_number": 5.24, "oxygen_bond_angstrom": 2.274, "share_of_its_oxygens_on_Si": 0.48, "share_of_its_oxygens_on_Hf": 0.61}}, "Si_O_Si_bridges": 38, "oxygens_on_one_Si": 20, "O_O_bonds": 0}, "structure_from_the_learned_potentials": {"cell_angstrom": [10.5, 10.5, 29.0], "elements": "O O Si O O O O O O Si Si O Si Si Si O O O Si O O O Si O O O Si Si O O Si O O O Si O Si O O Si O O O O O Si O Si O Si Si O O Si Si Si O O O O O Si O O O O Si Si O O O O Hf O O Hf Hf O O Hf O O O Hf O O O O O O O O O Hf O O O Hf Hf O O Hf O Hf O O Hf O Hf O Hf O O O Hf O Hf Hf O O O O O Hf Hf O Hf Hf Hf Hf O O O O O O Hf O O O O Hf O O O O Y O O O O O Tm O Y Y Tm Y O O O Tm Tm O", "tags": "01111011100000101111101111100001011011100010001001100011011011101101010121122121111122211211222211222111122221212111122222112112111111221122222211111111111111111111", "positions_angstrom": [[4.499, 5.243, 7.946], [2.119, 2.465, 9.442], [7.066, 4.42, 11.145], [8.354, 0.195, 10.712], [0.526, 8.622, 14.384], [5.368, 9.921, 7.776], [2.189, 10.209, 12.708], [10.234, 8.873, 11.59], [10.422, 6.512, 10.339], [0.792, 3.009, 8.597], [7.914, 2.068, 6.322], [8.447, 5.785, 8.456], [2.76, 0.124, 5.582], [0.438, 2.083, 5.812], [8.861, 6.55, 9.836], [2.792, 8.955, 5.168], [7.472, 6.035, 15.123], [8.54, 8.166, 9.722], [10.471, 2.974, 11.42], [1.499, 7.03, 12.604], [0.057, 10.105, 9.376], [0.823, 3.657, 5.427], [3.586, 8.179, 10.539], [6.065, 1.005, 9.786], [3.423, 2.157, 11.597], [9.436, 3.53, 12.455], [2.681, 3.311, 10.787], [3.788, 9.513, 7.97], [1.086, 4.467, 7.878], [6.609, 2.054, 5.317], [2.963, 7.455, 5.999], [4.428, 7.007, 9.846], [4.731, 3.863, 5.692], [7.555, 2.918, 10.657], [4.583, 5.426, 9.536], [4.02, 1.155, 5.163], [2.44, 8.615, 16.718], [0.302, 1.402, 11.752], [4.056, 8.416, 12.021], [8.201, 5.135, 6.999], [9.337, 1.757, 5.569], [6.716, 5.608, 6.43], [1.953, 8.132, 10.366], [8.079, 3.522, 7.026], [2.84, 0.066, 7.201], [6.01, 0.874, 8.192], [6.983, 9.264, 13.4], [5.057, 2.26, 5.85], [9.622, 5.495, 6.228], [0.74, 7.53, 11.308], [7.212, 1.35, 10.904], [3.342, 8.028, 7.476], [1.396, 0.926, 5.122], [5.08, 5.308, 6.417], [3.93, 3.097, 16.732], [0.168, 7.364, 15.353], [7.493, 1.018, 7.513], [4.093, 7.205, 14.417], [5.946, 4.796, 10.036], [1.676, 6.366, 6.016], [1.374, 3.808, 11.59], [6.503, 0.248, 13.704], [10.168, 3.08, 9.757], [4.261, 6.503, 5.619], [3.663, 9.588, 9.6], [8.111, 5.697, 10.982], [0.707, 5.04, 6.366], [9.37, 9.504, 10.251], [0.707, 1.94, 7.394], [3.401, 4.638, 10.274], [5.08, 1.998, 7.463], [6.654, 4.508, 12.681], [9.018, 4.622, 22.339], [7.773, 7.832, 18.833], [8.236, 3.506, 15.785], [3.767, 2.035, 23.445], [7.267, 2.036, 23.447], [1.153, 1.497, 19.242], [5.516, 5.984, 23.82], [0.931, 1.103, 16.641], [5.175, 7.06, 19.663], [5.582, 4.662, 20.192], [5.292, 1.974, 19.701], [7.02, 0.655, 19.745], [0.263, 8.759, 22.063], [9.019, 3.18, 23.869], [3.766, 8.758, 22.06], [4.912, 0.356, 14.142], [1.555, 7.325, 16.265], [3.77, 6.036, 21.861], [6.499, 8.65, 16.202], [5.598, 9.777, 20.265], [7.261, 8.757, 22.062], [9.011, 9.871, 22.346], [7.264, 6.038, 21.861], [9.012, 0.736, 23.819], [1.956, 4.612, 20.17], [2.752, 8.317, 13.622], [5.514, 9.874, 22.349], [7.271, 3.508, 22.053], [2.016, 3.178, 23.863], [0.217, 10.056, 19.355], [5.437, 2.41, 16.951], [3.234, 1.24, 19.491], [8.871, 10.287, 20.226], [0.267, 6.039, 21.86], [5.519, 4.624, 22.338], [5.515, 0.739, 23.826], [0.263, 7.281, 23.449], [7.905, 2.426, 18.823], [3.765, 7.282, 23.449], [9.443, 7.756, 16.399], [9.011, 8.426, 23.874], [7.21, 5.128, 18.144], [6.142, 3.444, 18.547], [3.695, 8.086, 17.594], [8.13, 8.941, 17.295], [0.265, 2.035, 23.443], [2.014, 5.982, 23.816], [3.769, 3.506, 22.051], [2.015, 0.736, 23.816], [0.263, 0.787, 21.86], [1.506, 9.747, 17.508], [7.136, 6.266, 19.771], [7.261, 7.282, 23.45], [0.016, 5.248, 18.171], [0.503, 6.336, 19.732], [2.014, 9.87, 22.344], [8.396, 1.665, 16.497], [3.728, 5.527, 19.605], [1.592, 1.313, 14.804], [9.752, 0.767, 15.358], [2.298, 9.915, 20.197], [2.476, 7.106, 19.685], [3.772, 0.787, 21.862], [2.014, 8.425, 23.872], [3.938, 8.677, 19.478], [10.444, 8.115, 19.287], [7.262, 0.788, 21.863], [0.267, 3.508, 22.049], [5.512, 8.429, 23.878], [2.018, 4.622, 22.338], [9.015, 5.984, 23.818], [5.517, 3.182, 23.864], [4.068, 10.448, 18.36], [3.65, 3.206, 15.188], [10.248, 3.289, 19.197], [2.841, 2.109, 17.488], [4.143, 4.345, 17.896], [7.036, 0.192, 17.766], [7.121, 0.826, 15.125], [10.18, 5.894, 14.895], [8.837, 5.486, 16.659], [3.075, 9.46, 15.486], [6.164, 7.447, 14.294], [5.18, 10.385, 16.367], [8.373, 4.532, 13.908], [1.769, 0.24, 10.559], [6.71, 1.249, 12.436], [10.235, 2.591, 17.19], [9.039, 5.097, 20.268], [3.329, 1.668, 13.673], [0.219, 0.098, 13.556], [9.612, 0.036, 17.715]]}, "structure_after_r2SCAN": {"cell_angstrom": [10.5, 10.5, 29.0], "elements": "O O Si O O O O O O Si Si O Si Si Si O O O Si O O O Si O O O Si Si O O Si O O O Si O Si O O Si O O O O O Si O Si O Si Si O O Si Si Si O O O O O Si O O O O Si Si O O O O Hf O O Hf Hf O O Hf O O O Hf O O O O O O O O O Hf O O O Hf Hf O O Hf O Hf O O Hf O Hf O Hf O O O Hf O Hf Hf O O O O O Hf Hf O Hf Hf Hf Hf O O O O O O Hf O O O O Hf O O O O Y O O O O O Tm O Y Y Tm Y O O O Tm Tm O", "tags": "01111011100000101111101111100001011011100010001001100011011011101101010121122121111122211211222211222111122221212111122222112112111111221122222211111111111111111111", "positions_angstrom": [[4.499, 5.243, 7.946], [2.089, 2.423, 9.437], [7.026, 4.458, 11.157], [8.222, 0.168, 10.854], [0.186, 8.405, 14.326], [5.368, 9.921, 7.776], [1.935, 10.075, 12.706], [10.097, 8.83, 11.582], [10.38, 6.557, 10.222], [0.792, 3.009, 8.597], [7.914, 2.068, 6.322], [8.447, 5.785, 8.456], [2.76, 0.124, 5.582], [0.438, 2.083, 5.812], [8.8, 6.556, 9.823], [2.792, 8.955, 5.168], [7.142, 5.826, 15.155], [8.389, 8.157, 9.752], [10.409, 2.949, 11.416], [1.38, 6.948, 12.526], [-0.121, 10.116, 9.395], [0.823, 3.657, 5.427], [3.49, 8.167, 10.539], [6.0, 0.987, 9.788], [3.274, 1.978, 11.617], [9.336, 3.515, 12.412], [2.647, 3.206, 10.812], [3.788, 9.513, 7.97], [1.086, 4.467, 7.878], [6.609, 2.054, 5.317], [2.963, 7.455, 5.999], [4.255, 6.933, 9.878], [4.731, 3.863, 5.692], [7.392, 2.887, 10.783], [4.55, 5.38, 9.54], [4.02, 1.155, 5.163], [2.042, 8.318, 16.706], [0.209, 1.374, 11.768], [3.927, 8.375, 12.036], [8.201, 5.135, 6.999], [9.337, 1.757, 5.569], [6.716, 5.608, 6.43], [1.85, 8.205, 10.359], [8.079, 3.522, 7.026], [2.84, 0.066, 7.201], [6.01, 0.874, 8.192], [6.792, 9.125, 13.34], [5.057, 2.26, 5.85], [9.622, 5.495, 6.228], [0.643, 7.53, 11.256], [7.048, 1.313, 10.999], [3.342, 8.028, 7.476], [1.396, 0.926, 5.122], [5.08, 5.308, 6.417], [3.433, 2.713, 16.765], [-0.174, 7.131, 15.278], [7.493, 1.018, 7.513], [3.91, 7.105, 14.391], [5.986, 4.89, 9.992], [1.676, 6.366, 6.016], [1.339, 3.752, 11.589], [6.189, 0.052, 13.703], [10.144, 3.073, 9.745], [4.261, 6.503, 5.619], [3.629, 9.563, 9.598], [8.143, 5.659, 10.986], [0.707, 5.04, 6.366], [9.21, 9.497, 10.273], [0.707, 1.94, 7.394], [3.481, 4.471, 10.317], [5.08, 1.998, 7.463], [6.544, 4.676, 12.664], [8.509, 4.165, 22.34], [7.429, 7.097, 18.482], [7.945, 3.287, 15.852], [3.258, 1.578, 23.446], [6.758, 1.579, 23.448], [0.705, 1.12, 19.347], [5.007, 5.527, 23.821], [0.524, 0.733, 16.599], [4.712, 6.633, 19.638], [5.084, 4.231, 20.209], [4.805, 1.54, 19.774], [6.538, 0.224, 19.75], [-0.246, 8.302, 22.064], [8.51, 2.723, 23.87], [3.257, 8.301, 22.061], [4.574, 0.039, 14.085], [1.217, 7.035, 16.16], [3.261, 5.579, 21.862], [6.209, 8.388, 16.019], [5.108, 9.334, 20.281], [6.752, 8.3, 22.063], [8.502, 9.414, 22.347], [6.755, 5.581, 21.862], [8.503, 0.279, 23.82], [1.457, 4.19, 20.178], [2.571, 8.208, 13.611], [5.005, 9.417, 22.35], [6.762, 3.051, 22.054], [1.506, 2.72, 23.864], [-0.266, 9.717, 19.35], [4.917, 1.975, 16.99], [2.769, 0.812, 19.528], [8.359, 9.807, 20.217], [-0.242, 5.582, 21.861], [5.01, 4.167, 22.339], [5.006, 0.282, 23.826], [-0.246, 6.824, 23.45], [7.398, 1.973, 18.8], [3.256, 6.825, 23.45], [9.125, 7.547, 16.331], [8.502, 7.969, 23.875], [6.693, 4.627, 18.157], [5.63, 2.977, 18.587], [3.27, 7.723, 17.573], [7.725, 8.604, 17.233], [-0.244, 1.578, 23.444], [1.505, 5.525, 23.817], [3.26, 3.049, 22.052], [1.506, 0.278, 23.817], [-0.246, 0.33, 21.861], [1.052, 9.382, 17.509], [6.644, 5.8, 19.733], [6.752, 6.825, 23.451], [-0.416, 4.947, 18.187], [0.034, 5.998, 19.754], [1.505, 9.412, 22.345], [8.023, 1.432, 16.495], [3.243, 5.11, 19.624], [1.201, 1.02, 14.796], [9.333, 0.5, 15.314], [1.817, 9.478, 20.199], [2.007, 6.694, 19.66], [3.263, 0.33, 21.863], [1.505, 7.968, 23.873], [3.467, 8.268, 19.458], [9.98, 7.765, 19.293], [6.753, 0.331, 21.864], [-0.242, 3.05, 22.05], [5.003, 7.972, 23.879], [1.509, 4.164, 22.339], [8.506, 5.527, 23.819], [5.008, 2.725, 23.865], [3.604, 10.058, 18.366], [3.217, 2.907, 15.225], [9.892, 2.964, 19.202], [2.343, 1.712, 17.494], [3.639, 3.928, 17.943], [6.522, -0.307, 17.838], [6.693, 0.63, 15.171], [9.815, 5.665, 14.846], [8.303, 5.374, 16.817], [2.687, 9.246, 15.534], [5.966, 7.18, 14.057], [4.795, 10.018, 16.341], [8.237, 4.376, 13.988], [1.641, 0.186, 10.548], [6.444, 1.144, 12.496], [9.872, 2.214, 17.239], [8.536, 4.654, 20.261], [2.968, 1.398, 13.67], [-0.137, -0.111, 13.485], [9.15, -0.291, 17.713]]}, "notes_on_the_results": {"known_limit": "Where our DFT code holds a lanthanide's 4f shell in the core, it uses pslibrary's PAW files with an added f projector. That projector was set by agreement with VASP, so a repeat in VASP isn't wholly independent. "}, "run_times": ["melt and quench of 2 cells with the learned potential PET-MAD, 64 runs (164 atoms): 2,358 to 5,002 s each on 4 vCPUs (AMD EPYC, Intel Xeon).", "r²SCAN relaxation in our DFT code, 128 runs (164 atoms): 153 to 1,364 s each on 16 vCPUs (AMD EPYC, Intel Xeon).", "HSE06 single point in our DFT code, 4 runs (164 atoms): 832 to 1,126 s each on 16 vCPUs (AMD EPYC, Intel Xeon)."]}